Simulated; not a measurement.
{"formula": "Eu(SO4)Cl", "space_group": "P2_1/c", "property": "Mössbauer parameters", "of": {"nucleus": "151Eu"}, "method": {"name": "r²SCAN", "program": "dft", "known_error": "In our tests its isomer shifts missed 26 measured ones by 1.3 mm/s on average, of a range of 14."}, "notes": ["The parameters are for atoms at rest. Velocities are for the γ ray of 21.54 keV. The coupling is eQVzz, for the ground level's tabulated quadrupole moment Q of +903 mb (Stone, IAEA, INDC(NDS)-0833, 2021).", "The isomer shift is against EuF₃, from the density at the nucleus by a straight line that is fitted to the measured shifts of 26 sites. It spreads the shifts of Eu(II) about half as widely again as they are measured. For Eu(III) it has held only in oxides and a fluoride. Beside Cl and Br, r²SCAN left that ion partly divalent, and its shift 4 mm/s too low. We haven't compared this nucleus's calculated couplings with measured ones.", "Spin–orbit coupling is left out, which can move the gradients at and beside Eu. In our tests it moved some heavy elements' by next to nothing, and Bi's in Bi₂Se₃ by over half.", "The gradients are those of the magnetic state, whose order, uneven filling of the orbitals or slight distortion can give a site a gradient or an asymmetry that the structure's symmetry forbids.", "In a metal, Eu that is really trivalent or of intermediate valence can come out too nearly divalent, with a shift that is several mm/s too low.", "The remaining notes are on the crystal's structure and ground state.", "r²SCAN can make the volume of a compound of divalent Eu 5% too small. It also binds trivalent Eu too weakly, by about 0.6 eV for each Eu atom beyond its usual error, in our test against measurement.", "r²SCAN can choose the wrong magnetic order in a metal."], "caution": "The crystal's structure or ground state is in some doubt; see the notes after the results.", "structure": {"cell": {"a": 9.58, "b": 6.632, "c": 6.891, "beta": 105.27}, "sites": [["Eu", "4e", 0.2388, 0.096, 0.171], ["S", "4e", 0.3552, 0.559, 0.206], ["Cl", "4e", 0.0259, 0.1371, 0.8026], ["O", "4e", 0.2797, 0.7518, 0.1923], ["O", "4e", 0.2807, 0.071, 0.53], ["O", "4e", 0.3426, 0.0575, 0.8835], ["O", "4e", 0.4944, 0.0887, 0.2952]], "relaxed_in": "r²SCAN", "starting_structure": "a guess, made by putting other elements into another crystal's structure, and relaxing or resizing it with learned potentials"}, "values": {"sites": {"Eu": {"isomer_shift_mm_per_s": -1.4, "quadrupole_coupling_mm_per_s": null}}}, "ground_state": {"method": "r²SCAN", "program": "dft", "energy_above_hull_meV_per_atom": 0, "magnetic_order": "ferromagnetic", "kind_of_order_is_decided_in_this_method": false}, "notes_on_the_results": {"notes": ["At Eu the calculation gives a quadrupole coupling eQVzz of −9.73 mm/s, from Vzz = −7.74 at 43° to its shortest bond (to O) and η = 0.77, with Vzz in 10²¹ V/m².", "No quadrupole coupling is given as a value, since the f shell isn't half full, and this calculation can't be relied on for which of its orbitals are filled.", "No hyperfine field is given, since in our tests at Eu and Gd its contact part was 3 to 8 times the whole measured field.", "The remaining notes are on the crystal's structure and ground state.", "Its Eu has a moment of about 6 μB, which marks it as trivalent, or nearly so. The real trivalent ion has no moment in its ground state, since its orbital moment, which is left out here, cancels its spin. r²SCAN also puts its one empty majority-spin 4f level at or just above the Fermi level, which closes any real gap or makes it far too narrow.", "The magnetic order is undecided, since the lowest states are too close to rank with confidence.", "The ground state's Fermi level lies about 0.3 eV below a gap of about 4.0 eV, with 4 holes between them for every 28 atoms. r²SCAN puts europium's filled 4f states too high, which often closes a gap, and then makes its magnetic order unreliable. In that functional the crystal's electrons nearly fill whole bands, so the real one may well be a semiconductor."]}, "run_times": {"this_property": ["r²SCAN single point with electric field gradients, 2 runs (28 atoms, spin-polarised): 3.4 min (240 k-points) and 4.5 min (150 k-points) on 16 vCPUs."]}}